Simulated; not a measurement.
{"formula": "Zn2BeO3", "space_group": "Imm2", "property": "Seebeck coefficient against doping and temperature", "of": {"carriers": "electrons"}, "method": {"name": "Boltzmann equation at a constant relaxation time, on HSE06's bands with spin–orbit coupling, as our own script fitted them to its levels and r²SCAN's", "program": "The DFT code and BoltzTraP2 26.3.1", "known_error": "In our only tests with gaps over 1 eV in r²SCAN, on three oxides and TiCoSb, whose gaps reach 2.2 eV, it fell short of all 14 measured coefficients, typically by a third."}, "notes": ["BoltzTraP2 interpolated the bands from 261 k-points that symmetry leaves distinct, and misses further points near the edges by about 1 meV.", "Each mass is that of one parabolic band with as many electrons and the same conductivity or Seebeck coefficient.", "The values without an axis are for grains of all orientations side by side.", "While one sign of carrier conducts, the coefficient depends on how the relaxation time changes with energy, and not on its length. The second set of values has scattering in proportion to the density of states, which in doped crystals missed measurements by more, nearly always falling short, and sometimes had the wrong sign.", "The highest power factor is sought among the dopings of 10¹⁷ to 10²¹ per cm³ that give the coefficient the carriers' own sign, and leave the Fermi level within 0.5 eV of the gap.", "Doping only moves the Fermi level in the static crystal's bands, which is crude at 10²¹ per cm³. Phonon drag and polarons are left out, and whether the crystal can be so doped or so heated isn't calculated.", "The remaining notes are on the crystal's structure and ground state.", "The gap of an oxide of Zn, Cd, In or tetravalent Sn in r²SCAN is often half the real one."], "caution": "Some of these results are doubtful; see the notes after them.", "values": {"net_doping_per_cm3": [1e+18, 1e+19, 1e+20, 1e+21], "seebeck_coefficient_microvolt_per_K": {"300 K": [-353, -168, -48, null], "600 K": [-443, -250, -91, null], "900 K": [-497, -301, -128, null]}, "seebeck_coefficient_with_scattering_by_density_of_states_microvolt_per_K": {"300 K": [-304, -128, -28, null], "600 K": [-393, -203, -58, null], "900 K": [-445, -251, -86, null]}, "seebeck_coefficient_by_axis_microvolt_per_K": {"a": {"300 K": [-352, -168, -47, null], "600 K": [-442, -249, -91, null], "900 K": [-496, -301, -127, null]}, "b": {"300 K": [-352, -167, -48, null], "600 K": [-442, -249, -91, null], "900 K": [-497, -301, -128, null]}, "c": {"300 K": [-353, -168, -48, null], "600 K": [-443, -250, -92, null], "900 K": [-497, -302, -128, null]}}, "conductivity_over_relaxation_time_1e18_per_ohm_m_s": {"300 K": [0.083, 0.82, 7.6, null], "600 K": [0.08, 0.79, 7.5, null], "900 K": [0.077, 0.77, 7.3, null]}, "conductivity_over_relaxation_time_by_axis_1e18_per_ohm_m_s": {"a": {"300 K": [0.081, 0.8, 7.4, null], "600 K": [0.078, 0.77, 7.2, null], "900 K": [0.075, 0.75, 7.1, null]}, "b": {"300 K": [0.084, 0.83, 7.7, null], "600 K": [0.081, 0.81, 7.6, null], "900 K": [0.079, 0.78, 7.4, null]}, "c": {"300 K": [0.083, 0.82, 7.7, null], "600 K": [0.08, 0.8, 7.6, null], "900 K": [0.078, 0.78, 7.4, null]}}, "fermi_level_above_the_conduction_band_bottom_eV": {"300 K": [-0.04, 0.04, 0.22, null], "600 K": [-0.14, 0.0, 0.21, null], "900 K": [-0.25, -0.07, 0.19, null]}, "conductivity_mass_in_electron_masses": {"300 K": [0.34, 0.34, 0.37, null], "600 K": [0.35, 0.36, 0.38, null], "900 K": [0.36, 0.37, 0.39, null]}, "seebeck_mass_in_electron_masses": {"300 K": [0.33, 0.33, 0.35, null], "600 K": [0.34, 0.34, 0.35, null], "900 K": [0.34, 0.34, 0.35, null]}, "highest_power_factor_over_relaxation_time_1e10_W_per_m_K2_s": {"300 K": 2.4, "600 K": 6.6, "900 K": 12}, "doping_at_that_power_factor_per_cm3": {"300 K": 2e+19, "600 K": 5e+19, "900 K": 9e+19}, "seebeck_coefficient_at_that_power_factor_microvolt_per_K": {"300 K": -131, "600 K": -131, "900 K": -135}, "gap_of_these_bands_eV": 3.57}, "structure": {"cell": {"a": 2.985, "b": 9.104, "c": 4.371}, "sites": [["Zn", "4d", 0, 0.3382, 0], ["Be", "2a", 0, 0, 0.0028], ["O", "2b", 0, 0.5, 0.298], ["O", "4d", 0, 0.1483, 0.2114]], "relaxed_in": "r²SCAN", "starting_structure": "a calculated one from the Alexandria database"}, "ground_state": {"method": "r²SCAN", "program": "dft", "energy_above_hull_meV_per_atom": 64, "magnetic_order": "none"}, "notes_on_the_results": {"notes": ["The bands are r²SCAN's, corrected by a fit to HSE06's own levels at 78 k-points. Near the edges the fit misses a point that is left out of it by about 2 meV, on average.", "The bands have a gap of 3.57 eV, against a gap of 2.32 eV in r²SCAN with spin–orbit coupling.", "Within 0.3 eV of their bottom, the conduction bands have minima at Γ (one valley).", "A null Seebeck coefficient at one doping is where the Fermi level would lie over 0.5 eV beyond the gap, which wasn't calculated."]}, "run_times": {"this_property": ["r²SCAN+SOC single point with band energies, 2 runs (6 atoms, 144 k-points): 10 s (bands at 100 k-points) and 12 s (bands at 112 k-points) on 16 vCPUs (Intel Xeon).", "r²SCAN+SOC single point with band energies, 3 runs (6 atoms, 144 k-points): from 16 s (bands at 30 k-points) to 21 s (bands at 61 k-points) on 4 vCPUs (Intel Xeon), summing to 54 s.", "Gaussian-process model of a hybrid's correction to the bands, 3 runs: 2 to 3 s each on 4 vCPUs (AMD EPYC), summing to 7 s.", "HSE06+SOC single point with band energies, 2 runs (6 atoms, 135 k-points, light settings): 46 s (bands at 28 k-points) and 52 s (bands at 20 k-points) on 16 vCPUs (Intel Xeon).", "BoltzTraP2, band interpolation and Boltzmann transport (6 atoms, 10 bands, 261 irreducible k-points): 15 s on 4 vCPUs (AMD EPYC).", "BoltzTraP2, band interpolation and search for valleys (6 atoms, 10 bands, 261 irreducible k-points): 10 s on 4 vCPUs (AMD EPYC).", "Together these used 38 vCPU-minutes."]}}